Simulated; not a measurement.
{"formula": "MnFe", "space_group": "P-3m1", "property": "Bader charges", "method": {"name": "r²SCAN, with Bader's analysis of the density", "program": "our DFT code", "known_error": "In our tests on over 100 crystals, our DFT code's and VASP's mean charges of an element differed by 0.01 e in the median, and by about 0.3 e at most, in perchlorates, where our DFT code's match a calculation with all the electrons."}, "notes": ["A Bader charge is not an oxidation state: in a salt it's usually smaller, and in an alloy it also counts how the atoms share the space.", "Our own script averages the atoms' charges, and gives any maximum of the density on a bond between two like atoms of a non-metal or metalloid to those atoms.", "Electrons between the atoms, as in an electride, count as an atom's unless the density has a maximum there.", "The remaining notes are on the crystal's structure and ground state.", "r²SCAN puts the magnetic metals Cr, Fe and Co too low in energy beside many of their compounds, so one that has been made can seem unstable, most of all where that element is among its competing phases.", "r²SCAN can give a metal moments that are too large, or that the real one lacks, and can choose the wrong order.", "r²SCAN's large moments on Mn made several metals' volumes over 5% too large in our tests."], "caution": "The crystal's structure or ground state is in some doubt; see the notes after the results.", "structure": {"cell": {"a": 2.689, "c": 8.54}, "sites": [["Mn", "2d", "1/3", "2/3", 0.1275], ["Fe", "2d", "1/3", "2/3", 0.624]], "relaxed_in": "r²SCAN", "starting_structure": "a calculated one from the Alexandria database"}, "values": {"mean_charges_e": {"Mn": 0.07, "Fe": -0.07}, "mean_basin_volumes_Å3": {"Mn": 13.3, "Fe": 13.4}}, "ground_state": {"method": "r²SCAN", "program": "our DFT code", "energy_above_hull_meV_per_atom": 181, "magnetic_order": "antiferromagnetic"}, "notes_on_the_results": {"notes": ["The remaining notes are on the crystal's structure and ground state.", "Another structure of this formula, one from the Materials Project in space group P4/mmm, lies 66 meV per atom below the crystal."]}, "run_times": {"this_property": ["Our DFT code, r²SCAN single point with Bader charges (8 atoms, 900 k-points, spin-polarised): 75 s on 4 vCPUs (AMD EPYC)."]}}